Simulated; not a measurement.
{"step": "Pt(CH3)3(Cp)* → Pt(CH3)2(Cp)* + CH3*", "covered_by": "H*, 4 in the cell, or 2.5 a nm²", "abbreviations": {"Cp": "cyclopentadienyl, C5H5"}, "face": "PtSi(011)", "about": "Part of a network of reactions for the thermal atomic layer deposition of PtSi on itself. The slab was cut from the crystal at rev-vdW-DF2's lattice (a = 5.657, b = 3.626, c = 5.967 Å), and is 8.2 Å thick, with its lowest 50% of atoms held and Si outermost. In rev-vdW-DF2 it had the lowest surface energy of 37 endings of 9 low-index faces that aren't polar, each in its smallest cell, at chemical potentials midway between those of the film's equilibria with its two neighbouring solids. In rev-vdW-DF2's tests of this slab with Cl, CO and an adatom, a finer k-mesh than the energies' moved an energy of adsorption by up to 0.02 eV (1.4%), and more held layers by 0.11 eV (9.7%), where the percentages are of those energies' mean size.", "method": "Plane-wave PAW DFT in our DFT code. rev-vdW-DF2 made the structures and vibrations, from starts that learned potentials proposed, and r²SCAN+rVV10, optB88-vdW and RPBE are single points on those structures. optB88-vdW is close kin to rev-vdW-DF2, so their agreement shows little. RPBE has no dispersion, so it binds large fragments too weakly, to the slab and to each other. A star marks what is adsorbed. Energies are electronic, with no zero-point energy unless they say so. PET-MAD ran with D3 dispersion. The slab is Pt48Si48, with its lowest 48 atoms held, in a cell of 1.58 nm² by 27.5 Å, with a dipole correction. Its k-mesh is 2×2 shifted for structures and 2×2 shifted for energies, which are extrapolated from a Gaussian smearing of 0.2 eV. Each energy had a search for lower electronic states. rev-vdW-DF2's also tested for a magnet, and the other methods have spin only where it found one. In a bond or a structure the slab's atoms are marked (s) and the layer's (l), and z is from the slab's highest atom under the layer alone. Atoms count as bonded within 1.22 times the sum of their covalent radii plus 0.1 Å, and hollows of different stacking aren't told apart. Wavenumbers are with the slab held still, so by the reduced mass the stretch of a bond to one of its atoms is too low, by up to about half where that atom is much the lighter. The layer is held still too, so the stretch of a heavy atom's bond to one of its light atoms can be several times too low. The layer's copies are spectators, and whatever the equation names is added to them. Every structure has that same count, which stay whole on the slab but are arranged anew, and its energy is taken against the layer alone, as its own search arranged it, which needn't be the lowest way. What is added can squeeze the spectators into the rest of a small cell, which can cost more than on a wide face at this coverage. Only a metal atom that is added, bare or in a complex, may bond to spectators, and not if one of its ligands is their like. Any other bond to one counts as another species, and so as another step. Whether such a layer would form, or last at a process's temperature, isn't tested here. Each reactant and product is at its lowest found, in a cell of its own with the whole layer. But Pt(CH3)3(Cp)* was sought by landing the free molecule, so a lower form may lie behind a barrier. A path may pass through such a form, and the values still count from the given one.", "the_layer_alone_in_rev-vdW-DF2": {"copies_by_their_bonds": {"H to 1 Si": 4}}, "search": "The learned potential PET-MAD began 18 scans and 40 guesses with the bonds half made, tried tops in 112 further arrangements of the spectators, and refined the lowest. DFT tried 3 of its lowest paths, and a lower one may exist. Moves between sites, of the spectators too, are taken to be faster than the step.", "known_errors": ["Against 15 barriers of small molecules on Ru, Rh, Ir and NiAl, derived from measurements (three are those of functionals that match molecular beams, one of them RPBE), the mean absolute error was 0.41 eV (46% of the mean size) in rev-vdW-DF2, 0.50 (55%) in r²SCAN+rVV10, 0.35 (39%) in optB88-vdW and 0.16 (18%) in RPBE. On average rev-vdW-DF2 put the 7 from the gas 0.56 eV (77%) too low, the 5 splittings on the surface 0.29 eV (31%) too low and the 3 recombinations 0.28 eV (22%) too high. In rev-vdW-DF2, 29 differences between them of over 0.2 eV (0.87 on average) were 58% off, and 86% had the right sign. So rev-vdW-DF2 missed our pass mark (0.2 eV and 25%, with differences under 50% off and 85% right in sign). RPBE met it. Trends between faces are barely tested. No measured case had a halogen, a precursor or a large ligand, or was on Mo or a silicide.", "In all 26 whole reactions that were checked against tabulated enthalpies (of metal halides, carbonyls and RuO₄), all four methods put the way from the gaseous precursor to the film too far uphill, by a mean 1.6 to 1.9 eV a molecule (47% to 57% of the mean size). Their spread doesn't show this error, and how it's shared among the steps is unknown.", "That check is of clean faces. Among spectators only two values were checked, water's binding among O on Ru and CO's barrier to burning among O on Rh (with 0.44 of a layer, against the measured 0.5), and the mean absolute error was 0.18 eV (20% of the mean size) in rev-vdW-DF2, 0.33 (37%) in r²SCAN+rVV10, 0.18 (21%) in optB88-vdW and 0.27 (30%) in RPBE. These are too few for a pass.", "A lower arrangement may exist. A fragment that is no step's reactant has seldom had such a start.", "Of 161 random states and tops on covered faces, a search twice as long from another seed found one lower by over 0.1 eV for 29 (18%), by 1.12 eV at most, and only a higher one for 25. It found one for 1 of the 2 that had none.", "In 14 random cases with no spin in the narrower cells, VASP's r²SCAN+rVV10 gave the saddles' heights over their two ends within 0.008 eV of this program's on average (1.0% of their mean size), and 0.04 eV at worst."], "outcome": "On the lowest proposed path DFT couldn't converge this step's saddle, so the barrier is only an estimate, which may be too high or too low. The top is no stationary point: DFT relaxed it with its reacting coordinates held where PET-MAD's path was highest, and with springs on any other bond within the adsorbate that was about to part. Its distances from the slab were held too, as a first relaxation slid away from that point or was otherwise unsound. ", "top_above_the_reactants_eV": {"clean": {"rev-vdW-DF2": 0.38, "r²SCAN+rVV10": 0.42, "optB88-vdW": 0.36, "RPBE": 0.52}}, "top_above_the_free_molecule_eV": {"clean": {"rev-vdW-DF2": -0.45, "r²SCAN+rVV10": -0.64, "optB88-vdW": -0.55, "RPBE": 0.64}}, "in_rev-vdW-DF2": {"apart": {"Pt(CH3)3(Cp)*": "C to 1 Si"}, "at_the_top": {"bonds_to_the_slab_Å": {"C18–Si(s)": [1.97]}, "own_bonds_Å": {"Pt1–C2": 2.04, "Pt1–C6": 2.29, "Pt1–C10": 2.04, "C14–C16": 1.36, "C16–C18": 1.49, "Pt1–C20": 2.22, "C18–C20": 1.51, "Pt1–C22": 2.5, "C14–C22": 1.46, "C20–C22": 1.39}, "bader_charge_e": -0.33, "bader_charges_e": {"Pt1": 0.34, "C2": -0.06, "C6": -0.19, "C10": -0.11, "C14": -0.03, "C16": -0.04, "C18": -0.58, "C20": -0.12, "C22": -0.07}, "work_function_eV": {"the_layer_alone": 4.96, "with_it": 4.22}, "wavenumbers_cm-1": "337i 24 35 52 55 68 75 90 103 125 128 151 184 186 217 223 233 251 351 543 553 559 626 731 777 786 795 798 811 822 824 843 865 882 908 921 925 970 979 1009 1070 1096 1162 1196 1227 1259 1304 1342 1354 1389 1397 1403 1413 1420 1514 2822 2908 2936 2960 2994 3013 3024 3039 3065 3112 3121 3136 3137 3160", "to_the_nearest_spectators_Å": ["H19–H(l) 2.34", "H11–H(l) 3.43", "H23–H(l) 3.54"]}}, "notes": ["The two faces' tops are bound in unlike ways, so their difference includes a change of path.", "In RPBE the reactant lies above the free molecule at this structure, so barriers and rates from that state mean little there."], "doubts": ["The barrier to getting through the layer from the gas has no estimate here, and may be what limits this step."], "notes_on_the_results": {"doubts": ["Another path has a saddle in rev-vdW-DF2, at +0.24 eV from this top."]}, "run_times": ["a search for a fragment's layers with the learned potential PET-MAD (133 atoms): 5,691 s on 16 vCPUs (AMD EPYC).", "anneals by molecular dynamics, and relaxations with a learned potential, and not DFT (100 atoms): 104 s on one shared H100.", "relaxations with a learned potential, and not DFT (100 atoms): 1 s on one shared H100.", "rev-vdW-DF2 relaxation of a slab in our DFT code, 4 runs (100 atoms): 81 to 150 s each on 16 vCPUs (AMD EPYC).", "rev-vdW-DF2 single point on a slab in our DFT code, with a search for lower electronic states, 4 runs (100 to 123 atoms): 68 to 984 s each on 16 vCPUs (AMD EPYC, Intel Xeon).", "a search for a fragment's poses with the learned potential PET-MAD (119 atoms): 1,479 s on 16 vCPUs (Intel Xeon).", "a search for a step's saddles with the learned potential PET-MAD, 2 runs (119 to 123 atoms): 1,792 to 4,606 s each on 16 vCPUs (AMD EPYC, Intel Xeon).", "a search for a fragment's poses among spectators with the learned potential PET-MAD (123 atoms): 1,316 s on 16 vCPUs (Intel Xeon).", "rev-vdW-DF2 search for a saddle and its ends in our DFT code, with the learned potential PET-MAD choosing the steps, 2 runs (123 atoms): 10,553 to 11,483 s each on 16 vCPUs (Intel Xeon).", "r²SCAN+rVV10 single point on a slab in our DFT code, with a search for lower electronic states, 2 runs (100 to 123 atoms): 273 to 440 s each on 16 vCPUs (Intel Xeon).", "optB88-vdW single point on a slab in our DFT code, with a search for lower electronic states, 2 runs (100 to 123 atoms): 50 to 57 s each on 16 vCPUs (AMD EPYC).", "RPBE single point on a slab in our DFT code, with a search for lower electronic states, 2 runs (100 to 123 atoms): 36 to 51 s each on 16 vCPUs (AMD EPYC, Intel Xeon).", "rev-vdW-DF2 relaxation of a held top in our DFT code, with the learned potential PET-MAD choosing the steps, 2 runs (123 atoms): 179 to 245 s each on 16 vCPUs (Intel Xeon).", "rev-vdW-DF2 force constants of an adsorbate by finite differences in our DFT code, 4 runs (123 atoms): 739 to 1,931 s each on 16 vCPUs (AMD EPYC, Intel Xeon)."]}